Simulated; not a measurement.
{"formula": "CrCo5P", "space_group": "P4/mmm", "property": "electric field gradients and quadrupole couplings", "method": {"name": "r²SCAN", "program": "dft", "known_error": "In our tests on 74 crystals, none a known magnet or with a U, 83 quadrupole couplings lay typically 10% from the measured ones, but small ones can be far off, and in four salts with nearly degenerate d orbitals Fe's Mössbauer splittings were mostly 1.6 to 3 times too large."}, "notes": ["The gradients are for atoms at rest. Vzz is the tensor's principal value of largest size. A coupling is the size of eQVzz/h, for the isotope's tabulated quadrupole moment Q (Stone, IAEA, INDC(NDS)-0833, 2021). A site's number counts its element's sites in the structure's order.", "The gradients are those of the magnetic state, whose order, uneven filling of the orbitals or slight distortion can give a site a gradient or an asymmetry that the structure's symmetry forbids. Where it makes a site's atoms differ, the largest is given. An NQR line leaves out the hyperfine field of that order, which would split it.", "The remaining notes are on the crystal's structure and ground state.", "r²SCAN puts the magnetic metals Cr, Fe and Co too low in energy beside many of their compounds, so one that has been made can seem unstable, most of all where that element is among its competing phases.", "r²SCAN can give a metal moments that are too large, or that the real one lacks, and can choose the wrong order."], "caution": "Some of these results are doubtful; see the notes after them.", "values": {"sites": {"Cr": {"Vzz_1e21_V_per_m2": -0.43, "asymmetry": 0.0, "isotope": "53Cr", "quadrupole_coupling_size_MHz": 1.56, "highest_NQR_line_MHz": 0.78}, "Co1": {"Vzz_1e21_V_per_m2": 1.85, "asymmetry": 0.0, "Vzz_axis": "along c", "isotope": "59Co", "quadrupole_coupling_size_MHz": 18.8, "highest_NQR_line_MHz": 4.02}, "Co2": {"Vzz_1e21_V_per_m2": -2.03, "asymmetry": 0.41, "Vzz_axis": "at right angles to c", "isotope": "59Co", "quadrupole_coupling_size_MHz": 20.6, "highest_NQR_line_MHz": 4.34}, "P": {"Vzz_1e21_V_per_m2": 2.26, "asymmetry": 0.0}}}, "structure": {"cell": {"a": 3.589, "c": 5.978}, "sites": [["Cr", "1a", 0, 0, 0], ["Co", "1c", 0.5, 0.5, 0], ["Co", "4i", 0, 0.5, 0.2822], ["P", "1d", 0.5, 0.5, 0.5]], "relaxed_in": "r²SCAN", "starting_structure": "a calculated one from the Alexandria database"}, "ground_state": {"method": "r²SCAN", "program": "dft", "energy_above_hull_meV_per_atom": 226, "magnetic_order": "ferrimagnetic", "kind_of_order_is_decided_in_this_method": false}, "notes_on_the_results": {"notes": ["By Löwdin's projections, Co1's d orbitals hold 7.73 electrons, and dxy + dx²−y² − (dxz + dyz)/2 − dz² is +0.06, with z along the axis of Vzz; Co2's d orbitals hold 7.96 electrons, and dxy + dx²−y² − (dxz + dyz)/2 − dz² is +0.03, with z along the axis of Vzz. These counts move charge from anions to cations, so they compare only between sites with like neighbours, and to about 0.03 electron. A positive imbalance makes Vzz more positive, but uneven p orbitals, which aren't counted, often outweigh it.", "At Cr and P, a coarser mesh of k-points may change the gradient by up to a quarter, or by 0.04 × 10²¹ V/m² where it is small.", "The remaining notes are on the crystal's structure and ground state.", "The magnetic order is undecided, since the lowest states are too close to rank with confidence."]}, "run_times": {"this_property": ["r²SCAN single point with electric field gradients, 2 runs (7 atoms, spin-polarised): 45 s (2,366 k-points) and 1.8 min (5,054 k-points) on 16 vCPUs (AMD EPYC).", "r²SCAN single point (7 atoms, 1,176 k-points, spin-polarised): 79 s on 4 vCPUs (AMD EPYC).", "Together these used 46 vCPU-minutes."]}}